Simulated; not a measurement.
{"series": "Rh in the voids of amorphous mononitrides", "what_changes": "the metal", "about": "These values are gathered from the members' own records, and the series may have further members that aren't given here. A pair of members is compared in the methods that have both. The methods disagree on it if two put it in opposite orders, each by more than any stated margin, and it's otherwise too close to tell if one is within that margin. Signs are counted likewise. A percentage is null where the mean size is within the margin. Agreement between methods doesn't show that they're right.", "quantities": [{"quantity": "the mean solution energy of an extra atom that was put into a void, against its element, in eV", "methods_and_checks": ["Plane-wave PAW DFT, on paths that a learned potential proposed, in cells of 100 to 120 atoms that learned potentials quenched. The other methods are single points on them, and PBEsol's and RPBE's are scaled to their own volumes. This missed its check. It rests on three loose measurements of Cu's activation energy, with a mark of 25% on average. The last probably includes the energy of solution, and our mean top over the element is 58% under it. We found no value that we could use for amorphous Ta–N, Ta–Si–N, Ti–Si–N, W–N or a carbide. In 32 scored cases in metallic glasses the same barrier was on average 53% off, and too low in all. So these single hops' barriers and rates shouldn't be taken for those of long-range diffusion. No solution energy was checked. Sites differ, so in nitrides and carbides a case's mean solution energy has a standard error of about 0.24 eV (34% of its typical size), and its mean barrier one of 0.23 eV (18%). In other hosts those are 0.16 eV (26%) and 0.18 eV (16%)."], "members": [{"member": "amorphous TiN", "PBEsol": 0.37, "RPBE": 0.61}, {"member": "amorphous VN"}, {"member": "amorphous NbN", "note": "In 2 of 6 places it took a host atom's site. Its record has doubts on 1 of 6 places.", "r²SCAN": 0.21, "PBEsol": 0.09, "RPBE": 0.33}, {"member": "amorphous MoN", "note": "In 1 of 6 places it took a host atom's site. Its record has doubts on 2 of 6 places.", "PBEsol": 0.28, "RPBE": 0.69}, {"member": "amorphous TaN", "note": "Its record has doubts on 1 of 6 places.", "r²SCAN": 0.09, "PBEsol": -0.03, "RPBE": 0.21}, {"member": "amorphous WN", "note": "In 1 of 6 places it took a host atom's site. Its record has doubts on 3 of 6 places.", "r²SCAN": 0.39, "PBEsol": 0.19, "RPBE": 0.64}]}, {"quantity": "the mean barrier of the lowest single hop that was found from where it came to rest, in eV", "methods_and_checks": ["Plane-wave PAW DFT, on paths that a learned potential proposed, in cells of 100 to 120 atoms that learned potentials quenched. The other methods are single points on them, and PBEsol's and RPBE's are scaled to their own volumes. This missed its check. It rests on three loose measurements of Cu's activation energy, with a mark of 25% on average. The last probably includes the energy of solution, and our mean top over the element is 58% under it. We found no value that we could use for amorphous Ta–N, Ta–Si–N, Ti–Si–N, W–N or a carbide. In 32 scored cases in metallic glasses the same barrier was on average 53% off, and too low in all. So these single hops' barriers and rates shouldn't be taken for those of long-range diffusion. No solution energy was checked. Sites differ, so in nitrides and carbides a case's mean solution energy has a standard error of about 0.24 eV (34% of its typical size), and its mean barrier one of 0.23 eV (18%). In other hosts those are 0.16 eV (26%) and 0.18 eV (16%)."], "members": [{"member": "amorphous TiN", "r²SCAN": 1.68, "PBEsol": 1.73, "RPBE": 1.58}, {"member": "amorphous VN"}, {"member": "amorphous NbN", "note": "In 2 of 6 places it took a host atom's site. Its record has doubts on 1 of 6 places.", "r²SCAN": 1.67, "PBEsol": 1.61}, {"member": "amorphous MoN", "note": "In 1 of 6 places it took a host atom's site. Its record has doubts on 2 of 6 places.", "r²SCAN": 1.13, "PBEsol": 1.18, "RPBE": 1.1}, {"member": "amorphous TaN", "note": "Its record has doubts on 1 of 6 places.", "r²SCAN": 1.9, "PBEsol": 1.78, "RPBE": 1.75}, {"member": "amorphous WN", "note": "In 1 of 6 places it took a host atom's site. Its record has doubts on 3 of 6 places.", "PBEsol": 1.39, "RPBE": 1.28}]}, {"quantity": "the mean energy at that hop's top, against the guest's element, in eV", "methods_and_checks": ["Plane-wave PAW DFT, on paths that a learned potential proposed, in cells of 100 to 120 atoms that learned potentials quenched. The other methods are single points on them, and PBEsol's and RPBE's are scaled to their own volumes. This missed its check. It rests on three loose measurements of Cu's activation energy, with a mark of 25% on average. The last probably includes the energy of solution, and our mean top over the element is 58% under it. We found no value that we could use for amorphous Ta–N, Ta–Si–N, Ti–Si–N, W–N or a carbide. In 32 scored cases in metallic glasses the same barrier was on average 53% off, and too low in all. So these single hops' barriers and rates shouldn't be taken for those of long-range diffusion. No solution energy was checked. Sites differ, so in nitrides and carbides a case's mean solution energy has a standard error of about 0.24 eV (34% of its typical size), and its mean barrier one of 0.23 eV (18%). In other hosts those are 0.16 eV (26%) and 0.18 eV (16%)."], "members": [{"member": "amorphous TiN", "r²SCAN": 2.17, "PBEsol": 2.1, "RPBE": 2.19}, {"member": "amorphous VN"}, {"member": "amorphous NbN", "note": "In 2 of 6 places it took a host atom's site. Its record has doubts on 1 of 6 places.", "r²SCAN": 1.88, "PBEsol": 1.7, "RPBE": 1.81}, {"member": "amorphous MoN", "note": "In 1 of 6 places it took a host atom's site. Its record has doubts on 2 of 6 places.", "r²SCAN": 1.69, "PBEsol": 1.46, "RPBE": 1.78}, {"member": "amorphous TaN", "note": "Its record has doubts on 1 of 6 places.", "r²SCAN": 1.99, "PBEsol": 1.75, "RPBE": 1.96}, {"member": "amorphous WN", "note": "In 1 of 6 places it took a host atom's site. Its record has doubts on 3 of 6 places.", "PBEsol": 1.59, "RPBE": 1.92}]}]}